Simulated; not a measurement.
{"formula": "V8Zn2C3N3", "space_group": "P-3m1", "property": "relaxed structure and formation energy", "method": {"name": "r²SCAN", "program": "dft", "known_error": "On magnetic metals in our tests, it missed measured formation enthalpies by 0.08 eV per atom and volumes by 2% on average. Its competing phases and elements may have used any of our builds. Put on one zero, their energies agreed within 0.13 meV per atom in nine of ten, but about one magnetic run in fifty ended in another state."}, "notes": ["A learned potential took the relaxation's first steps, and DFT finished it. No distortion of lower symmetry was looked for, except any that an order of spins or orbitals brings, so the crystal may be unstable against one.", "The hull is built from a list of measured and predicted phases of these elements, in the same method. Most of those were relaxed by a learned potential and then loosely by DFT, which in a few left the potential's cell as it was.", "In our tests the cohesive energies of 22 transition metals missed by 0.4 eV per atom on average, and a compound carries its elements' errors in proportion.", "The states at the Fermi level are averaged over about 0.1 eV.", "A label such as V1 counts that element's sites, in the structure's order.", "The formation energy is relative to bcc V, hcp Zn, graphite and N₂ molecules.", "Our list of phases has no other structure of this formula, so none was compared.", "r²SCAN can give a metal moments that are too large, or that the real one lacks, and can choose the wrong order."], "structure": {"cell": {"a": 2.918, "c": 22.502}, "sites": [["V", "2c", 0, 0, 0.1552], ["V", "2c", 0, 0, 0.3469], ["V", "2d", "1/3", "2/3", 0.0546], ["V", "2d", "1/3", "2/3", 0.4454], ["Zn", "2d", "1/3", "2/3", 0.251], ["C", "1a", 0, 0, 0], ["C", "2d", "1/3", "2/3", 0.8911], ["N", "1b", 0, 0, 0.5], ["N", "2d", "1/3", "2/3", 0.608]], "relaxed_in": "r²SCAN", "before_relaxation": {"source": "a calculated one from the Open Quantum Materials Database", "space_group": "P-3m1", "cell": {"a": 2.917, "c": 22.463}, "sites": [["V", "2c", 0, 0, 0.1558], ["V", "2c", 0, 0, 0.3493], ["V", "2d", "1/3", "2/3", 0.0549], ["V", "2d", "1/3", "2/3", 0.4443], ["Zn", "2d", "1/3", "2/3", 0.2522], ["C", "1a", 0, 0, 0], ["C", "2d", "1/3", "2/3", 0.8909], ["N", "1b", 0, 0, 0.5], ["N", "2d", "1/3", "2/3", 0.6078]]}}, "values": {"formation_energy_eV_per_atom": -0.758, "energy_above_hull_meV_per_atom": 75, "cohesive_energy_eV_per_atom": 5.6, "band_gap_eV": 0.0, "states_at_fermi_level_per_eV_per_atom": 0.38, "unenhanced_sommerfeld_coefficient_mJ_per_K2_per_mol_of_atoms": 0.89, "density_g_per_cm3": 6.17, "volume_Å3_per_atom": 10.37, "magnetic_order": "antiferromagnetic", "kind_of_order_is_decided_in_this_method": true, "net_moment_μB_per_formula_unit": 0.0, "dimensions_of_bonding": 3, "is_polar": false, "nearest_neighbours_Å": {"V–N": 1.97, "V–C": 1.98, "V–Zn": 2.74}, "neighbours": {"V1": "3 C at 1.98 Å, 3 Zn at 2.74 Å and 9 V (3 at 2.82 and 6 at 2.92 Å)", "V2": "3 N at 1.97 Å, 3 Zn at 2.74 Å and 9 V (3 at 2.78 and 6 at 2.92 Å)", "V3": "6 C (3 at 2.08 and 3 at 2.09 Å) and 12 V (3 at 2.82, 6 at 2.92 and 3 at 2.98 Å) [VC₆ octahedron]", "V4": "6 N (3 at 2.07 and 3 at 2.08 Å) and 12 V (3 at 2.78, 6 at 2.92 and 3 at 2.98 Å) [VN₆ octahedron]", "Zn": "6 V at 2.74 Å and 6 Zn at 2.92 Å [anticuboctahedron]", "C1": "6 V at 2.09 Å", "C2": "6 V (3 at 1.98 and 3 at 2.08 Å)", "N1": "6 V at 2.08 Å", "N2": "6 V (3 at 1.97 and 3 at 2.07 Å)"}, "lowest_mixture_of_other_formulas": [{"formula": "V6C5", "space_group": "P3_112", "share_of_atoms": 0.412, "formation_energy_eV_per_atom": -0.662, "structure_is_from": "the Materials Project"}, {"formula": "VN", "space_group": "P-6m2", "share_of_atoms": 0.287, "formation_energy_eV_per_atom": -1.355, "structure_is_from": "the Materials Project"}, {"formula": "V3Zn2N", "space_group": "P4_132", "share_of_atoms": 0.263, "formation_energy_eV_per_atom": -0.646, "structure_is_from": "the Materials Project"}, {"formula": "Zn", "share_of_atoms": 0.037}], "energy_above_that_mixture_meV_per_atom": 75}, "notes_on_the_results": {"notes": ["Through its 0 to 6 C and 0 to 6 N, each V shares edges with 3 to 12 V, and corners with 6 to 9 V (V–C/N–V 95 to 180°). That count leaves out Zn.", "In its magnetic order, a distortion strains the crystal by up to 0.6% and shifts atoms by up to 0.04 Å, which is averaged out in the structure that is given. Before that averaging, V2 has 3 N (1 at 1.94 and 2 at 1.98 Å); V4 has 6 N (1 at 2.04, 3 at 2.08 and 2 at 2.09 Å)."]}, "run_times": {"relaxation_and_ground_state": ["The learned potential PET-OMat, first guess at the structure, which DFT may not use (16 atoms): 8 s on 4 vCPUs (Intel Xeon).", "r²SCAN single point, 2 runs (16 atoms, 64 k-points, spin-polarised): 85 s to 4.3 min each on 4 vCPUs (Intel Xeon).", "r²SCAN single point, 2 runs (16 atoms, 288 k-points, spin-polarised, light settings): 48 to 79 s each on 16 vCPUs (Intel Xeon).", "r²SCAN relaxation, 5 runs: from 18 s (16 atoms, 338 k-points, 6 steps) to 3.5 min (32 atoms, 150 k-points, spin-polarised, 9 steps) on 16 vCPUs (Intel Xeon), summing to 5.7 min.", "r²SCAN single point (16 atoms, 288 k-points, light settings): 10 s on 4 vCPUs (Intel Xeon).", "r²SCAN single point, 15 runs: from 8 s (16 atoms, 288 k-points, spin-polarised, light settings) to 2.2 min (32 atoms, 576 k-points, spin-polarised) on 16 vCPUs, summing to 8.2 min.", "r²SCAN single point with band energies (32 atoms, 576 k-points, bands at 226 k-points, spin-polarised): 4.8 min on 16 vCPUs (Intel Xeon).", "Together these used 5.9 vCPU-hours."]}}